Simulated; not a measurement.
{"formula": "TeSO4", "space_group": "Ima2", "property": "refractive index and optical absorption", "method": {"name": "r²SCAN by independent particles, moved to HSE06's gap, without excitons, local fields, phonons or spin–orbit coupling", "program": "dft", "known_error": "In our tests on 54 crystals with direct gaps over 1.2 eV, it missed the refractive index measured below the gap by 3% on average, while Abbe numbers were about a quarter too high, and absorption near the edge was often only half the measured."}, "notes": ["If p, d or f levels of Te form a band edge, spin–orbit coupling mixes them, which can brighten a weak or forbidden transition, though not one that parity forbids.", "Coordinates of k are in the reciprocal axes of the conventional cell.", "The remaining notes are on the crystal's structure and ground state.", "The gap in r²SCAN is typically 20 to 30% too narrow, by our tests.", "With spin–orbit coupling a gap in r²SCAN is usually too narrow, so it needn't be nearer the real one than the gap without."], "caution": "Some of these results are doubtful; see the notes after them.", "structure": {"cell": {"a": 6.582, "b": 12.259, "c": 4.478}, "sites": [["Te", "4b", 0.25, 0.1373, 0], ["S", "4b", 0.25, 0.6253, 0.2722], ["O", "4b", 0.25, 0.2012, 0.6138], ["O", "4b", 0.25, 0.5056, 0.1798], ["O", "8c", 0.072, 0.636, 0.5011]], "relaxed_in": "r²SCAN", "starting_structure": "a guess, made by putting other elements into another crystal's structure, and relaxing or resizing it with learned potentials"}, "values": {"refractive_index_at_long_wavelengths": 2.0, "electronic_permittivity": 4.01, "refractive_index_at_589_nm": 2.06, "refractive_index_at_589_nm_by_polarisation": {"along a": 2.17, "along b": 2.1, "along c": 1.92}, "birefringence_at_long_wavelengths": 0.219, "birefringence_at_589_nm": 0.25, "abbe_number": 22, "onset_of_direct_absorption_at_1_per_μm_eV": 4.63, "onset_above_band_gap_eV": 0.27, "onset_of_direct_absorption_at_10_per_μm_eV": 4.65, "direct_absorption_at_589_nm_per_μm": 0, "efficiency_of_an_ideal_solar_cell_0.5_μm_thick_by_direct_absorption_percent": 0.0}, "ground_state": {"method": "r²SCAN", "program": "dft", "energy_above_hull_meV_per_atom": 92, "magnetic_order": "none"}, "notes_on_the_results": {"notes": ["Every transition is moved up by 0.83 eV, which makes the least direct gap 4.63 eV, as in HSE06. The band gap in HSE06 is 4.35 eV, and without phonons nothing is absorbed between the two.", "The transition across r²SCAN's least direct gap, at a point near k = (0.41, 0.62, 0.38), is weak: its Kane energy 2|p|²/m is 0.84 eV, as a mean over polarisations (1.4 along a, 0.94 along b and 0.18 along c). The first transition at that point whose mean Kane energy is 1 eV or more lies 0.29 eV higher. But absorption is strong just above that gap, so the transition across the least direct gap doesn't describe the edge.", "Up to 12 eV, the mean ε₂, smoothed, has 5 peaks, of which the lowest in energy and the most prominent are 5.3 at 5.3 eV, 5.7 at 5.7 eV, 4.7 at 6.8 eV and 3.7 at 8.0 eV.", "Spin–orbit coupling, which is left out, narrows the least direct gap by 0.25 eV, and may move the onsets by as much.", "The onsets share the error of HSE06's gap. In our tests on crystals other than halides to which it gave 4 to 6 eV, HSE06 missed 14 measured band gaps by 0.4 eV on average, nearly always too narrow, and 28 edges of absorption by as much, either way."]}, "run_times": {"this_property": ["HSE06 single point with band energies (12 atoms, 36 k-points, bands at 6 k-points): 22 s on 16 vCPUs (AMD EPYC).", "r²SCAN single point with independent-particle optics, 2 runs (12 atoms, 120 k-points): 20 s (1 k-point for the optics, 22 empty bands) and 3.7 min (39 empty bands) on 4 vCPUs (AMD EPYC).", "Together these used 22 vCPU-minutes."]}}